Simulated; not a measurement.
{"formula": "YIr3P", "space_group": "I4mm", "property": "optical response and colour of a metal", "method": {"name": "r²SCAN", "program": "dft", "known_error": "In our tests on 21 metals, its reflectance near 633 nm missed the measured one by 4 percentage points in the median, but by 19 to 28 in copper, TiN and AuAl₂, and in an earlier test by 38 in VN."}, "notes": ["The spectrum is that of independent particles, without local fields or spin–orbit coupling. The free electrons' damping isn't calculated, but taken as 0.1 eV. The transitions between bands are smeared by 0.1 eV, and their lifetimes, which would smooth peaks and dips, are left out.", "A reflectance is a flat surface's at normal incidence, and the colour is that of its mirror reflection in daylight. They and ε are means over polarisations. The film is free-standing and has that mean ε, and the sunlight is AM1.5G. The sphere is far smaller than the wavelength, and a value for a range is a mean over photon energy. The dip is the lowest clear local minimum from 390 to 750 nm, and its place is only rough.", "The lowest plasmon is taken as the first energy at which ε₁ rises through zero with an ε₂ under 2, or under 5 if that zero is sharp. The strongest peak of energy loss can lie far higher. Over 8 eV ε₁ often grazes zero, so the plasmon can be many eV wide, and another zero could have counted. Its energy hasn't been tested against measurement."], "values": {"unscreened_plasma_energy_of_free_electrons_eV": 3.53, "least_unscreened_plasma_energy_over_polarisations_eV": 2.81, "polarisation_of_plasmon_and_onset": "across c", "lowest_plasmon_eV": 17.2, "interband_onset_eV": null, "reflectance_percent": {"450 nm": 54, "550 nm": 53, "633 nm": 57, "650 nm": 58}, "permittivity_at_633_nm": {"ε1": -2.4, "ε2": 21}, "dip_in_reflectance": {"wavelength_nm": 510, "reflectance_percent": 50}, "interband_ε2": {"0.5 eV": 41, "0.75 eV": 42, "1 eV": 49, "1.25 eV": 55, "1.5 eV": 34, "2 eV": 21, "3 eV": 15, "5 eV": 8.0}, "plasmonic_quality_−ε1/ε2_at_633_nm": 0.11, "colour_CIELAB": {"L*": 78, "a*": 4, "b*": 1, "C*": 4}, "sunlight_absorbed_by_an_opaque_piece_percent": 40, "daylight_through_a_10_nm_film_percent": 23, "width_of_hyperbolic_range_eV": 0.0, "absorption_of_a_small_sphere_in_water_um2_per_um3": {"400 to 700 nm": 14, "700 to 1350 nm": 3.6}, "mean_interband_ε2_from_800_to_2500_nm": 46}, "structure": {"cell": {"a": 3.961, "c": 10.559}, "sites": [["Y", "2a", 0, 0, 0], ["Ir", "2a", 0, 0, 0.4148], ["Ir", "4b", 0, 0.5, 0.2415], ["P", "2a", 0, 0, 0.6245]], "relaxed_in": "r²SCAN", "starting_structure": "a calculated one from the Alexandria database"}, "ground_state": {"method": "r²SCAN", "program": "dft", "energy_above_hull_meV_per_atom": 0, "magnetic_order": "none"}, "notes_on_the_results": {"notes": ["The DFT code found the electrons' ground state again for the spectrum, with its own PAW datasets, at the structure that an earlier build had relaxed. The spectrum's ε₁ includes, at each photon energy, the part from the empty bands above those that are summed, and from the atoms' cores where their datasets allow that.", "The free electrons' plasma energy is 3.53 eV (3.8 across c and 2.8 along c). The plasmon is given for light polarised across c, where the crystal conducts best. That polarisation's ε₁ first rises through zero at 0.51 eV, but with an ε₂ of 56 that is too damped to count as a plasmon. The lowest zero that is sharp, or has little loss, is the plasmon at 17.20 eV.", "Up to 8 eV, the mean ε₂ of the transitions between bands has local peaks of 59 at 1.2 eV and 7.5 at 7.4 eV. For light polarised across c, the ε₂ of the transitions between bands is already over 1 at 0.3 eV, the lowest energy that is looked at, so no onset is given. A clear window, in which it stays under 1 just above the plasmon, is looked for only where the plasmon lies under 5 eV.", "At 633 nm, by axis, ε is −5.2 + 22i across c and 3.1 + 21i along c. Depending on the polarisation, it reflects 60% across c and 52% along c, a contrast of 8 points.", "The absorption of a small sphere of it in water has no strong, clear peak between 0.5 and 5 eV, but rises to 62 μm² per μm³ by 5 eV. The sphere's plasmon needs ε₁ near −3.5 and a small ε₂.", "From 5.24 eV to 6.50 eV, ε₁ is negative for one polarisation and positive for another, and that is the widest of several such stretches. But to count as hyperbolic it has to be larger in size than ε₂ in both, and no such range is 0.05 eV wide. Within that stretch it comes nearest at 5.64 eV, where ε is −1.6 + 7.3i across c and 1.5 + 5.4i along c.", "ε₁ only grazes zero at the plasmon of 17.20 eV, so a small change in ε₁ would remove that crossing. At energies just above the plasmon it stays under 0.02, and it turns negative again at 17.33 eV. Its widest positive stretch after that is from 20.50 eV to the spectrum's end, at 24.00 eV."]}, "run_times": {"this_property": ["r²SCAN single point with independent-particle optics (5 atoms, 800 k-points, 47 empty bands, k·p interpolation between 400 of the k-points): 26 s on 16 vCPUs (Intel Xeon)."]}}